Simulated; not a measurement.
{"series": "N, at the vacancy that O137 leaves in a stack of orthorhombic HfO₂(100) on amorphous SiO₂, and in stacks of the same bonding, by the share of Zr among Hf and Zr", "what_changes": "the share of Zr among Hf and Zr", "about": "These values are gathered from the members' own records, and the series may have further members that aren't given here. A pair of members is compared in the methods that have both. The methods disagree on it if two put it in opposite orders, each by more than any stated margin, and it's otherwise too close to tell if one is within that margin. Signs are counted likewise. A percentage is null where the mean size is within the margin. Agreement between methods doesn't show that they're right.", "quantities": [{"quantity": "the binding energy against the free atoms or radicals, in eV, with the Fermi level at mid-gap in the material that each member names", "methods_and_checks": [{"for": ["0%: a vacancy of O, with orthorhombic HfO₂"], "about": "Plane-wave PAW DFT, with waves that fade out about a cutoff of 510 eV and end at 561, the one k-point (¼, ¼, ¼) and 0.01 eV of Gaussian smearing. The meta-GGA r²SCAN and the screened hybrid HSE06 each relaxed all the atoms, at a fixed lattice. The learned potential PET-MAD proposed the forms. Each defect is in its lowest held charge, and a group such as OH is whole unless a note says otherwise. A layer's band edges are calculated apart, in the same functional on a k-mesh, and lined up by the potential at its inner atoms. They are the bulk material's, and lack a thin layer's confinement, though a monolayer's are those of the lone sheet. A crystal's have r²SCAN's shift from spin–orbit coupling, which nothing else has, and a glass's lie in the tails of its bands. Against 10 measured activation energies of H₂'s reaction with dangling bonds and of the H's loss, with zero-point terms, HSE06 was 0.35 eV off on average (16% of their size). That missed our marks, but beat predicting no change between like cases. The others' mean misses were: HISS 0.36 eV (17%), r²SCAN 0.39 eV (18%). At the Si and Ge of a channel, its barriers counted from H₂ in the gas were on average 0.33 eV too low (21%), and its energies to free an H atom 0.48 eV too high (18%). Some of the measured barriers count from H₂ dissolved in the oxide, which could move that first error by 0.1 eV (6%) either way. Those are all in Si, SiGe, SiC or SiO₂, and no other material's, passivant's or step's energy was checked. r²SCAN's anharmonic X–H stretches were on average 2.6% from 12 measured ones, some of them on free surfaces. That failed our check, as it did no better between like cases than predicting no change. Against 10 measured levels of dangling bonds at Si and SiC under SiO₂, HSE06 was 0.58 eV off on average (28% of the gap). That failed our check, as it did no better between like cases than predicting no change. On Si its +1/0 levels were on average 0.31 eV too low (28%), and its 0/−1 levels 0.13 eV too high (12%). Against 46 measured levels of main-group defects in bulk crystals, placed in the middle of such stacks' channels, HSE06 gave a value for 43, and was 0.13 eV off on average (7% of the gap). That missed our marks, but beat predicting no change between like cases. Against 24 measured levels of transition metals placed likewise, HSE06 was 0.18 eV off on average (13% of the gap). That passed our check. Against 9 measured levels in insulators, which are less surely assigned, HSE06 gave a value for 7, and was 0.54 eV off on average (8% of the insulator's calculated gap), mostly too low. That missed our marks, but beat predicting no change between like cases. Against 36 measured valence offsets at insulators, HSE06 was 0.73 eV off on average (36% of their size), mostly too low. That missed our marks, but beat predicting no change between like cases. HSE06's isotropic hyperfine couplings were a median of 22% from 9 measured ones. That missed our marks, but beat predicting no change between like cases. For orthorhombic HfO₂(100) on amorphous SiO₂, the HSE06 barrier for holes from orthorhombic HfO₂ into amorphous SiO₂, as a mean over its interfaces, is 0.52 eV (52%) under the median of 2 laboratories' measurements."}, {"for": ["50%: a vacancy of O, with orthorhombic Hf₀.₅Zr₀.₅O₂"], "about": "Plane-wave PAW DFT, with waves that fade out about a cutoff of 510 eV and end at 561, the one k-point (¼, ¼, ¼) and 0.01 eV of Gaussian smearing. The meta-GGA r²SCAN and the screened hybrid HSE06 each relaxed all the atoms, at a fixed lattice. The learned potential PET-MAD proposed the forms. Each defect is in its lowest held charge, and a group such as OH is whole unless a note says otherwise. A layer's band edges are calculated apart, in the same functional on a k-mesh, and lined up by the potential at its inner atoms. They are the bulk material's, and lack a thin layer's confinement, though a monolayer's are those of the lone sheet. A crystal's have r²SCAN's shift from spin–orbit coupling, which nothing else has, and a glass's lie in the tails of its bands. Against 10 measured activation energies of H₂'s reaction with dangling bonds and of the H's loss, with zero-point terms, HSE06 was 0.35 eV off on average (16% of their size). That missed our marks, but beat predicting no change between like cases. The others' mean misses were: HISS 0.36 eV (17%), r²SCAN 0.39 eV (18%). At the Si and Ge of a channel, its barriers counted from H₂ in the gas were on average 0.33 eV too low (21%), and its energies to free an H atom 0.48 eV too high (18%). Some of the measured barriers count from H₂ dissolved in the oxide, which could move that first error by 0.1 eV (6%) either way. Those are all in Si, SiGe, SiC or SiO₂, and no other material's, passivant's or step's energy was checked. r²SCAN's anharmonic X–H stretches were on average 2.6% from 12 measured ones, some of them on free surfaces. That failed our check, as it did no better between like cases than predicting no change. Against 10 measured levels of dangling bonds at Si and SiC under SiO₂, HSE06 was 0.58 eV off on average (28% of the gap). That failed our check, as it did no better between like cases than predicting no change. On Si its +1/0 levels were on average 0.31 eV too low (28%), and its 0/−1 levels 0.13 eV too high (12%). Against 46 measured levels of main-group defects in bulk crystals, placed in the middle of such stacks' channels, HSE06 gave a value for 43, and was 0.13 eV off on average (7% of the gap). That missed our marks, but beat predicting no change between like cases. Against 24 measured levels of transition metals placed likewise, HSE06 was 0.18 eV off on average (13% of the gap). That passed our check. Against 9 measured levels in insulators, which are less surely assigned, HSE06 gave a value for 7, and was 0.54 eV off on average (8% of the insulator's calculated gap), mostly too low. That missed our marks, but beat predicting no change between like cases. Against 36 measured valence offsets at insulators, HSE06 was 0.73 eV off on average (36% of their size), mostly too low. That missed our marks, but beat predicting no change between like cases. HSE06's isotropic hyperfine couplings were a median of 22% from 9 measured ones. That missed our marks, but beat predicting no change between like cases."}], "members": [{"member": "0%: a vacancy of O, with orthorhombic HfO₂", "note": "At mid-gap HSE06 has the charge +2 when bare, and −1 with the passivant. In HSE06's charge +5, +4 and +3 the passivated vacancy has moved or spread, by the test that the bare one has. Such a charge's energies and levels include that rearrangement. With the passivant: In r²SCAN charge +4 lies 1.06 eV lower, by its relaxation alone, once the defect has moved to a site nearby, which isn't counted here. With the passivant: In HSE06 these atoms have left their sites in the clean stack, by up to 2.3 Å: in charge +5 and +3, N262, O135 and O205; in charge +4, O135 and O205. The energies and levels of such a charge include that rearrangement. ", "HSE06": 2.85, "HISS": 2.34, "r²SCAN": 3.73}, {"member": "50%: a vacancy of O, with orthorhombic Hf₀.₅Zr₀.₅O₂", "note": "At mid-gap HSE06 has the charge +2 when bare, and +1 with the passivant. In HSE06's charge +5, +4 and +3 the passivated vacancy has moved or spread, by the test that the bare one has. Such a charge's energies and levels include that rearrangement. With the passivant: In HSE06 these atoms have left their sites in the clean stack, by up to 2.5 Å: in charge +5 and +4, N262, O135, O205 and O244; in charge +3, N262, O135 and O205; in charge +2 and +1, O244. The energies and levels of such a charge include that rearrangement. ", "HSE06": 2.35, "HISS": 2.03, "r²SCAN": 3.05}], "agreement": {"margin": 0.05, "all methods": {"on_each_member's_sign": {"agree": 2, "disagree": 0}, "on_each_pair's_order": {"agree": 1, "disagree": 0}}, "HISS against HSE06": {"on_each_member's_sign": {"agree": 2, "disagree": 0}, "on_each_pair's_order": {"agree": 1, "disagree": 0}, "mean_difference": -0.415, "mean_absolute_difference_as_percent_of_the_mean_size": 16.0, "mean_absolute_difference_in_changes_between_members_as_percent_of_their_mean_size": 38.0}, "r²SCAN against HSE06": {"on_each_member's_sign": {"agree": 2, "disagree": 0}, "on_each_pair's_order": {"agree": 1, "disagree": 0}, "mean_difference": 0.79, "mean_absolute_difference_as_percent_of_the_mean_size": 30.4, "mean_absolute_difference_in_changes_between_members_as_percent_of_their_mean_size": 36.0}}}, {"quantity": "the energy that passivation takes up, in eV, with atoms exchanged with their elements and the Fermi level at mid-gap in the material that each member names", "methods_and_checks": [{"for": ["0%: a vacancy of O, with orthorhombic HfO₂"], "about": "Plane-wave PAW DFT, with waves that fade out about a cutoff of 510 eV and end at 561, the one k-point (¼, ¼, ¼) and 0.01 eV of Gaussian smearing. The meta-GGA r²SCAN and the screened hybrid HSE06 each relaxed all the atoms, at a fixed lattice. The learned potential PET-MAD proposed the forms. Each defect is in its lowest held charge, and a group such as OH is whole unless a note says otherwise. A layer's band edges are calculated apart, in the same functional on a k-mesh, and lined up by the potential at its inner atoms. They are the bulk material's, and lack a thin layer's confinement, though a monolayer's are those of the lone sheet. A crystal's have r²SCAN's shift from spin–orbit coupling, which nothing else has, and a glass's lie in the tails of its bands. Against 10 measured activation energies of H₂'s reaction with dangling bonds and of the H's loss, with zero-point terms, HSE06 was 0.35 eV off on average (16% of their size). That missed our marks, but beat predicting no change between like cases. The others' mean misses were: HISS 0.36 eV (17%), r²SCAN 0.39 eV (18%). At the Si and Ge of a channel, its barriers counted from H₂ in the gas were on average 0.33 eV too low (21%), and its energies to free an H atom 0.48 eV too high (18%). Some of the measured barriers count from H₂ dissolved in the oxide, which could move that first error by 0.1 eV (6%) either way. Those are all in Si, SiGe, SiC or SiO₂, and no other material's, passivant's or step's energy was checked. r²SCAN's anharmonic X–H stretches were on average 2.6% from 12 measured ones, some of them on free surfaces. That failed our check, as it did no better between like cases than predicting no change. Against 10 measured levels of dangling bonds at Si and SiC under SiO₂, HSE06 was 0.58 eV off on average (28% of the gap). That failed our check, as it did no better between like cases than predicting no change. On Si its +1/0 levels were on average 0.31 eV too low (28%), and its 0/−1 levels 0.13 eV too high (12%). Against 46 measured levels of main-group defects in bulk crystals, placed in the middle of such stacks' channels, HSE06 gave a value for 43, and was 0.13 eV off on average (7% of the gap). That missed our marks, but beat predicting no change between like cases. Against 24 measured levels of transition metals placed likewise, HSE06 was 0.18 eV off on average (13% of the gap). That passed our check. Against 9 measured levels in insulators, which are less surely assigned, HSE06 gave a value for 7, and was 0.54 eV off on average (8% of the insulator's calculated gap), mostly too low. That missed our marks, but beat predicting no change between like cases. Against 36 measured valence offsets at insulators, HSE06 was 0.73 eV off on average (36% of their size), mostly too low. That missed our marks, but beat predicting no change between like cases. HSE06's isotropic hyperfine couplings were a median of 22% from 9 measured ones. That missed our marks, but beat predicting no change between like cases. For orthorhombic HfO₂(100) on amorphous SiO₂, the HSE06 barrier for holes from orthorhombic HfO₂ into amorphous SiO₂, as a mean over its interfaces, is 0.52 eV (52%) under the median of 2 laboratories' measurements."}, {"for": ["50%: a vacancy of O, with orthorhombic Hf₀.₅Zr₀.₅O₂"], "about": "Plane-wave PAW DFT, with waves that fade out about a cutoff of 510 eV and end at 561, the one k-point (¼, ¼, ¼) and 0.01 eV of Gaussian smearing. The meta-GGA r²SCAN and the screened hybrid HSE06 each relaxed all the atoms, at a fixed lattice. The learned potential PET-MAD proposed the forms. Each defect is in its lowest held charge, and a group such as OH is whole unless a note says otherwise. A layer's band edges are calculated apart, in the same functional on a k-mesh, and lined up by the potential at its inner atoms. They are the bulk material's, and lack a thin layer's confinement, though a monolayer's are those of the lone sheet. A crystal's have r²SCAN's shift from spin–orbit coupling, which nothing else has, and a glass's lie in the tails of its bands. Against 10 measured activation energies of H₂'s reaction with dangling bonds and of the H's loss, with zero-point terms, HSE06 was 0.35 eV off on average (16% of their size). That missed our marks, but beat predicting no change between like cases. The others' mean misses were: HISS 0.36 eV (17%), r²SCAN 0.39 eV (18%). At the Si and Ge of a channel, its barriers counted from H₂ in the gas were on average 0.33 eV too low (21%), and its energies to free an H atom 0.48 eV too high (18%). Some of the measured barriers count from H₂ dissolved in the oxide, which could move that first error by 0.1 eV (6%) either way. Those are all in Si, SiGe, SiC or SiO₂, and no other material's, passivant's or step's energy was checked. r²SCAN's anharmonic X–H stretches were on average 2.6% from 12 measured ones, some of them on free surfaces. That failed our check, as it did no better between like cases than predicting no change. Against 10 measured levels of dangling bonds at Si and SiC under SiO₂, HSE06 was 0.58 eV off on average (28% of the gap). That failed our check, as it did no better between like cases than predicting no change. On Si its +1/0 levels were on average 0.31 eV too low (28%), and its 0/−1 levels 0.13 eV too high (12%). Against 46 measured levels of main-group defects in bulk crystals, placed in the middle of such stacks' channels, HSE06 gave a value for 43, and was 0.13 eV off on average (7% of the gap). That missed our marks, but beat predicting no change between like cases. Against 24 measured levels of transition metals placed likewise, HSE06 was 0.18 eV off on average (13% of the gap). That passed our check. Against 9 measured levels in insulators, which are less surely assigned, HSE06 gave a value for 7, and was 0.54 eV off on average (8% of the insulator's calculated gap), mostly too low. That missed our marks, but beat predicting no change between like cases. Against 36 measured valence offsets at insulators, HSE06 was 0.73 eV off on average (36% of their size), mostly too low. That missed our marks, but beat predicting no change between like cases. HSE06's isotropic hyperfine couplings were a median of 22% from 9 measured ones. That missed our marks, but beat predicting no change between like cases."}], "members": [{"member": "0%: a vacancy of O, with orthorhombic HfO₂", "note": "At mid-gap HSE06 has the charge +2 when bare, and −1 with the passivant. In HSE06's charge +5, +4 and +3 the passivated vacancy has moved or spread, by the test that the bare one has. Such a charge's energies and levels include that rearrangement. With the passivant: In r²SCAN charge +4 lies 1.06 eV lower, by its relaxation alone, once the defect has moved to a site nearby, which isn't counted here. With the passivant: In HSE06 these atoms have left their sites in the clean stack, by up to 2.3 Å: in charge +5 and +3, N262, O135 and O205; in charge +4, O135 and O205. The energies and levels of such a charge include that rearrangement. ", "HSE06": 2.05, "HISS": 2.34, "r²SCAN": 1.06}, {"member": "50%: a vacancy of O, with orthorhombic Hf₀.₅Zr₀.₅O₂", "note": "At mid-gap HSE06 has the charge +2 when bare, and +1 with the passivant. In HSE06's charge +5, +4 and +3 the passivated vacancy has moved or spread, by the test that the bare one has. Such a charge's energies and levels include that rearrangement. With the passivant: In HSE06 these atoms have left their sites in the clean stack, by up to 2.5 Å: in charge +5 and +4, N262, O135, O205 and O244; in charge +3, N262, O135 and O205; in charge +2 and +1, O244. The energies and levels of such a charge include that rearrangement. ", "HISS": 2.66, "r²SCAN": 1.74}]}, {"quantity": "the level +5/+4 with the passivant, in eV over the valence edge of the material that each member names", "methods_and_checks": [{"for": ["0%: a vacancy of O, with orthorhombic HfO₂"], "about": "Plane-wave PAW DFT, with waves that fade out about a cutoff of 510 eV and end at 561, the one k-point (¼, ¼, ¼) and 0.01 eV of Gaussian smearing. The meta-GGA r²SCAN and the screened hybrid HSE06 each relaxed all the atoms, at a fixed lattice. The learned potential PET-MAD proposed the forms. Each defect is in its lowest held charge, and a group such as OH is whole unless a note says otherwise. A layer's band edges are calculated apart, in the same functional on a k-mesh, and lined up by the potential at its inner atoms. They are the bulk material's, and lack a thin layer's confinement, though a monolayer's are those of the lone sheet. A crystal's have r²SCAN's shift from spin–orbit coupling, which nothing else has, and a glass's lie in the tails of its bands. Against 10 measured activation energies of H₂'s reaction with dangling bonds and of the H's loss, with zero-point terms, HSE06 was 0.35 eV off on average (16% of their size). That missed our marks, but beat predicting no change between like cases. The others' mean misses were: HISS 0.36 eV (17%), r²SCAN 0.39 eV (18%). At the Si and Ge of a channel, its barriers counted from H₂ in the gas were on average 0.33 eV too low (21%), and its energies to free an H atom 0.48 eV too high (18%). Some of the measured barriers count from H₂ dissolved in the oxide, which could move that first error by 0.1 eV (6%) either way. Those are all in Si, SiGe, SiC or SiO₂, and no other material's, passivant's or step's energy was checked. r²SCAN's anharmonic X–H stretches were on average 2.6% from 12 measured ones, some of them on free surfaces. That failed our check, as it did no better between like cases than predicting no change. Against 10 measured levels of dangling bonds at Si and SiC under SiO₂, HSE06 was 0.58 eV off on average (28% of the gap). That failed our check, as it did no better between like cases than predicting no change. On Si its +1/0 levels were on average 0.31 eV too low (28%), and its 0/−1 levels 0.13 eV too high (12%). Against 46 measured levels of main-group defects in bulk crystals, placed in the middle of such stacks' channels, HSE06 gave a value for 43, and was 0.13 eV off on average (7% of the gap). That missed our marks, but beat predicting no change between like cases. Against 24 measured levels of transition metals placed likewise, HSE06 was 0.18 eV off on average (13% of the gap). That passed our check. Against 9 measured levels in insulators, which are less surely assigned, HSE06 gave a value for 7, and was 0.54 eV off on average (8% of the insulator's calculated gap), mostly too low. That missed our marks, but beat predicting no change between like cases. Against 36 measured valence offsets at insulators, HSE06 was 0.73 eV off on average (36% of their size), mostly too low. That missed our marks, but beat predicting no change between like cases. HSE06's isotropic hyperfine couplings were a median of 22% from 9 measured ones. That missed our marks, but beat predicting no change between like cases. For orthorhombic HfO₂(100) on amorphous SiO₂, the HSE06 barrier for holes from orthorhombic HfO₂ into amorphous SiO₂, as a mean over its interfaces, is 0.52 eV (52%) under the median of 2 laboratories' measurements."}, {"for": ["50%: a vacancy of O, with orthorhombic Hf₀.₅Zr₀.₅O₂"], "about": "Plane-wave PAW DFT, with waves that fade out about a cutoff of 510 eV and end at 561, the one k-point (¼, ¼, ¼) and 0.01 eV of Gaussian smearing. The meta-GGA r²SCAN and the screened hybrid HSE06 each relaxed all the atoms, at a fixed lattice. The learned potential PET-MAD proposed the forms. Each defect is in its lowest held charge, and a group such as OH is whole unless a note says otherwise. A layer's band edges are calculated apart, in the same functional on a k-mesh, and lined up by the potential at its inner atoms. They are the bulk material's, and lack a thin layer's confinement, though a monolayer's are those of the lone sheet. A crystal's have r²SCAN's shift from spin–orbit coupling, which nothing else has, and a glass's lie in the tails of its bands. Against 10 measured activation energies of H₂'s reaction with dangling bonds and of the H's loss, with zero-point terms, HSE06 was 0.35 eV off on average (16% of their size). That missed our marks, but beat predicting no change between like cases. The others' mean misses were: HISS 0.36 eV (17%), r²SCAN 0.39 eV (18%). At the Si and Ge of a channel, its barriers counted from H₂ in the gas were on average 0.33 eV too low (21%), and its energies to free an H atom 0.48 eV too high (18%). Some of the measured barriers count from H₂ dissolved in the oxide, which could move that first error by 0.1 eV (6%) either way. Those are all in Si, SiGe, SiC or SiO₂, and no other material's, passivant's or step's energy was checked. r²SCAN's anharmonic X–H stretches were on average 2.6% from 12 measured ones, some of them on free surfaces. That failed our check, as it did no better between like cases than predicting no change. Against 10 measured levels of dangling bonds at Si and SiC under SiO₂, HSE06 was 0.58 eV off on average (28% of the gap). That failed our check, as it did no better between like cases than predicting no change. On Si its +1/0 levels were on average 0.31 eV too low (28%), and its 0/−1 levels 0.13 eV too high (12%). Against 46 measured levels of main-group defects in bulk crystals, placed in the middle of such stacks' channels, HSE06 gave a value for 43, and was 0.13 eV off on average (7% of the gap). That missed our marks, but beat predicting no change between like cases. Against 24 measured levels of transition metals placed likewise, HSE06 was 0.18 eV off on average (13% of the gap). That passed our check. Against 9 measured levels in insulators, which are less surely assigned, HSE06 gave a value for 7, and was 0.54 eV off on average (8% of the insulator's calculated gap), mostly too low. That missed our marks, but beat predicting no change between like cases. Against 36 measured valence offsets at insulators, HSE06 was 0.73 eV off on average (36% of their size), mostly too low. That missed our marks, but beat predicting no change between like cases. HSE06's isotropic hyperfine couplings were a median of 22% from 9 measured ones. That missed our marks, but beat predicting no change between like cases."}], "members": [{"member": "0%: a vacancy of O, with orthorhombic HfO₂", "note": "In HSE06 these two charges are never the lowest together. In HSE06's charge +5, +4 and +3 the passivated vacancy has moved or spread, by the test that the bare one has. Such a charge's energies and levels include that rearrangement. With the passivant: In r²SCAN charge +4 lies 1.06 eV lower, by its relaxation alone, once the defect has moved to a site nearby, which isn't counted here. With the passivant: In HSE06 these atoms have left their sites in the clean stack, by up to 2.3 Å: in charge +5 and +3, N262, O135 and O205; in charge +4, O135 and O205. The energies and levels of such a charge include that rearrangement. "}, {"member": "50%: a vacancy of O, with orthorhombic Hf₀.₅Zr₀.₅O₂", "note": "In HSE06's charge +5, +4 and +3 the passivated vacancy has moved or spread, by the test that the bare one has. Such a charge's energies and levels include that rearrangement. With the passivant: In HSE06 these atoms have left their sites in the clean stack, by up to 2.5 Å: in charge +5 and +4, N262, O135, O205 and O244; in charge +3, N262, O135 and O205; in charge +2 and +1, O244. The energies and levels of such a charge include that rearrangement. ", "HSE06": 1.78, "HISS": 2.16, "TASK": 1.61, "r²SCAN": 0.94}]}, {"quantity": "the level +4/+3 with the passivant, in eV over the valence edge of the material that each member names", "methods_and_checks": [{"for": ["0%: a vacancy of O, with orthorhombic HfO₂"], "about": "Plane-wave PAW DFT, with waves that fade out about a cutoff of 510 eV and end at 561, the one k-point (¼, ¼, ¼) and 0.01 eV of Gaussian smearing. The meta-GGA r²SCAN and the screened hybrid HSE06 each relaxed all the atoms, at a fixed lattice. The learned potential PET-MAD proposed the forms. Each defect is in its lowest held charge, and a group such as OH is whole unless a note says otherwise. A layer's band edges are calculated apart, in the same functional on a k-mesh, and lined up by the potential at its inner atoms. They are the bulk material's, and lack a thin layer's confinement, though a monolayer's are those of the lone sheet. A crystal's have r²SCAN's shift from spin–orbit coupling, which nothing else has, and a glass's lie in the tails of its bands. Against 10 measured activation energies of H₂'s reaction with dangling bonds and of the H's loss, with zero-point terms, HSE06 was 0.35 eV off on average (16% of their size). That missed our marks, but beat predicting no change between like cases. The others' mean misses were: HISS 0.36 eV (17%), r²SCAN 0.39 eV (18%). At the Si and Ge of a channel, its barriers counted from H₂ in the gas were on average 0.33 eV too low (21%), and its energies to free an H atom 0.48 eV too high (18%). Some of the measured barriers count from H₂ dissolved in the oxide, which could move that first error by 0.1 eV (6%) either way. Those are all in Si, SiGe, SiC or SiO₂, and no other material's, passivant's or step's energy was checked. r²SCAN's anharmonic X–H stretches were on average 2.6% from 12 measured ones, some of them on free surfaces. That failed our check, as it did no better between like cases than predicting no change. Against 10 measured levels of dangling bonds at Si and SiC under SiO₂, HSE06 was 0.58 eV off on average (28% of the gap). That failed our check, as it did no better between like cases than predicting no change. On Si its +1/0 levels were on average 0.31 eV too low (28%), and its 0/−1 levels 0.13 eV too high (12%). Against 46 measured levels of main-group defects in bulk crystals, placed in the middle of such stacks' channels, HSE06 gave a value for 43, and was 0.13 eV off on average (7% of the gap). That missed our marks, but beat predicting no change between like cases. Against 24 measured levels of transition metals placed likewise, HSE06 was 0.18 eV off on average (13% of the gap). That passed our check. Against 9 measured levels in insulators, which are less surely assigned, HSE06 gave a value for 7, and was 0.54 eV off on average (8% of the insulator's calculated gap), mostly too low. That missed our marks, but beat predicting no change between like cases. Against 36 measured valence offsets at insulators, HSE06 was 0.73 eV off on average (36% of their size), mostly too low. That missed our marks, but beat predicting no change between like cases. HSE06's isotropic hyperfine couplings were a median of 22% from 9 measured ones. That missed our marks, but beat predicting no change between like cases. For orthorhombic HfO₂(100) on amorphous SiO₂, the HSE06 barrier for holes from orthorhombic HfO₂ into amorphous SiO₂, as a mean over its interfaces, is 0.52 eV (52%) under the median of 2 laboratories' measurements."}, {"for": ["50%: a vacancy of O, with orthorhombic Hf₀.₅Zr₀.₅O₂"], "about": "Plane-wave PAW DFT, with waves that fade out about a cutoff of 510 eV and end at 561, the one k-point (¼, ¼, ¼) and 0.01 eV of Gaussian smearing. The meta-GGA r²SCAN and the screened hybrid HSE06 each relaxed all the atoms, at a fixed lattice. The learned potential PET-MAD proposed the forms. Each defect is in its lowest held charge, and a group such as OH is whole unless a note says otherwise. A layer's band edges are calculated apart, in the same functional on a k-mesh, and lined up by the potential at its inner atoms. They are the bulk material's, and lack a thin layer's confinement, though a monolayer's are those of the lone sheet. A crystal's have r²SCAN's shift from spin–orbit coupling, which nothing else has, and a glass's lie in the tails of its bands. Against 10 measured activation energies of H₂'s reaction with dangling bonds and of the H's loss, with zero-point terms, HSE06 was 0.35 eV off on average (16% of their size). That missed our marks, but beat predicting no change between like cases. The others' mean misses were: HISS 0.36 eV (17%), r²SCAN 0.39 eV (18%). At the Si and Ge of a channel, its barriers counted from H₂ in the gas were on average 0.33 eV too low (21%), and its energies to free an H atom 0.48 eV too high (18%). Some of the measured barriers count from H₂ dissolved in the oxide, which could move that first error by 0.1 eV (6%) either way. Those are all in Si, SiGe, SiC or SiO₂, and no other material's, passivant's or step's energy was checked. r²SCAN's anharmonic X–H stretches were on average 2.6% from 12 measured ones, some of them on free surfaces. That failed our check, as it did no better between like cases than predicting no change. Against 10 measured levels of dangling bonds at Si and SiC under SiO₂, HSE06 was 0.58 eV off on average (28% of the gap). That failed our check, as it did no better between like cases than predicting no change. On Si its +1/0 levels were on average 0.31 eV too low (28%), and its 0/−1 levels 0.13 eV too high (12%). Against 46 measured levels of main-group defects in bulk crystals, placed in the middle of such stacks' channels, HSE06 gave a value for 43, and was 0.13 eV off on average (7% of the gap). That missed our marks, but beat predicting no change between like cases. Against 24 measured levels of transition metals placed likewise, HSE06 was 0.18 eV off on average (13% of the gap). That passed our check. Against 9 measured levels in insulators, which are less surely assigned, HSE06 gave a value for 7, and was 0.54 eV off on average (8% of the insulator's calculated gap), mostly too low. That missed our marks, but beat predicting no change between like cases. Against 36 measured valence offsets at insulators, HSE06 was 0.73 eV off on average (36% of their size), mostly too low. That missed our marks, but beat predicting no change between like cases. HSE06's isotropic hyperfine couplings were a median of 22% from 9 measured ones. That missed our marks, but beat predicting no change between like cases."}], "members": [{"member": "0%: a vacancy of O, with orthorhombic HfO₂", "note": "In HSE06 these two charges are never the lowest together. In HSE06's charge +5, +4 and +3 the passivated vacancy has moved or spread, by the test that the bare one has. Such a charge's energies and levels include that rearrangement. With the passivant: In r²SCAN charge +4 lies 1.06 eV lower, by its relaxation alone, once the defect has moved to a site nearby, which isn't counted here. With the passivant: In HSE06 these atoms have left their sites in the clean stack, by up to 2.3 Å: in charge +5 and +3, N262, O135 and O205; in charge +4, O135 and O205. The energies and levels of such a charge include that rearrangement. ", "r²SCAN": 0.55}, {"member": "50%: a vacancy of O, with orthorhombic Hf₀.₅Zr₀.₅O₂", "note": "In HSE06's charge +5, +4 and +3 the passivated vacancy has moved or spread, by the test that the bare one has. Such a charge's energies and levels include that rearrangement. With the passivant: In HSE06 these atoms have left their sites in the clean stack, by up to 2.5 Å: in charge +5 and +4, N262, O135, O205 and O244; in charge +3, N262, O135 and O205; in charge +2 and +1, O244. The energies and levels of such a charge include that rearrangement. ", "HSE06": 2.11, "HISS": 2.73, "TASK": 1.64, "r²SCAN": 1.3}]}, {"quantity": "the level +3/+2 with the passivant, in eV over the valence edge of the material that each member names", "methods_and_checks": [{"for": ["0%: a vacancy of O, with orthorhombic HfO₂"], "about": "Plane-wave PAW DFT, with waves that fade out about a cutoff of 510 eV and end at 561, the one k-point (¼, ¼, ¼) and 0.01 eV of Gaussian smearing. The meta-GGA r²SCAN and the screened hybrid HSE06 each relaxed all the atoms, at a fixed lattice. The learned potential PET-MAD proposed the forms. Each defect is in its lowest held charge, and a group such as OH is whole unless a note says otherwise. A layer's band edges are calculated apart, in the same functional on a k-mesh, and lined up by the potential at its inner atoms. They are the bulk material's, and lack a thin layer's confinement, though a monolayer's are those of the lone sheet. A crystal's have r²SCAN's shift from spin–orbit coupling, which nothing else has, and a glass's lie in the tails of its bands. Against 10 measured activation energies of H₂'s reaction with dangling bonds and of the H's loss, with zero-point terms, HSE06 was 0.35 eV off on average (16% of their size). That missed our marks, but beat predicting no change between like cases. The others' mean misses were: HISS 0.36 eV (17%), r²SCAN 0.39 eV (18%). At the Si and Ge of a channel, its barriers counted from H₂ in the gas were on average 0.33 eV too low (21%), and its energies to free an H atom 0.48 eV too high (18%). Some of the measured barriers count from H₂ dissolved in the oxide, which could move that first error by 0.1 eV (6%) either way. Those are all in Si, SiGe, SiC or SiO₂, and no other material's, passivant's or step's energy was checked. r²SCAN's anharmonic X–H stretches were on average 2.6% from 12 measured ones, some of them on free surfaces. That failed our check, as it did no better between like cases than predicting no change. Against 10 measured levels of dangling bonds at Si and SiC under SiO₂, HSE06 was 0.58 eV off on average (28% of the gap). That failed our check, as it did no better between like cases than predicting no change. On Si its +1/0 levels were on average 0.31 eV too low (28%), and its 0/−1 levels 0.13 eV too high (12%). Against 46 measured levels of main-group defects in bulk crystals, placed in the middle of such stacks' channels, HSE06 gave a value for 43, and was 0.13 eV off on average (7% of the gap). That missed our marks, but beat predicting no change between like cases. Against 24 measured levels of transition metals placed likewise, HSE06 was 0.18 eV off on average (13% of the gap). That passed our check. Against 9 measured levels in insulators, which are less surely assigned, HSE06 gave a value for 7, and was 0.54 eV off on average (8% of the insulator's calculated gap), mostly too low. That missed our marks, but beat predicting no change between like cases. Against 36 measured valence offsets at insulators, HSE06 was 0.73 eV off on average (36% of their size), mostly too low. That missed our marks, but beat predicting no change between like cases. HSE06's isotropic hyperfine couplings were a median of 22% from 9 measured ones. That missed our marks, but beat predicting no change between like cases. For orthorhombic HfO₂(100) on amorphous SiO₂, the HSE06 barrier for holes from orthorhombic HfO₂ into amorphous SiO₂, as a mean over its interfaces, is 0.52 eV (52%) under the median of 2 laboratories' measurements."}, {"for": ["50%: a vacancy of O, with orthorhombic Hf₀.₅Zr₀.₅O₂"], "about": "Plane-wave PAW DFT, with waves that fade out about a cutoff of 510 eV and end at 561, the one k-point (¼, ¼, ¼) and 0.01 eV of Gaussian smearing. The meta-GGA r²SCAN and the screened hybrid HSE06 each relaxed all the atoms, at a fixed lattice. The learned potential PET-MAD proposed the forms. Each defect is in its lowest held charge, and a group such as OH is whole unless a note says otherwise. A layer's band edges are calculated apart, in the same functional on a k-mesh, and lined up by the potential at its inner atoms. They are the bulk material's, and lack a thin layer's confinement, though a monolayer's are those of the lone sheet. A crystal's have r²SCAN's shift from spin–orbit coupling, which nothing else has, and a glass's lie in the tails of its bands. Against 10 measured activation energies of H₂'s reaction with dangling bonds and of the H's loss, with zero-point terms, HSE06 was 0.35 eV off on average (16% of their size). That missed our marks, but beat predicting no change between like cases. The others' mean misses were: HISS 0.36 eV (17%), r²SCAN 0.39 eV (18%). At the Si and Ge of a channel, its barriers counted from H₂ in the gas were on average 0.33 eV too low (21%), and its energies to free an H atom 0.48 eV too high (18%). Some of the measured barriers count from H₂ dissolved in the oxide, which could move that first error by 0.1 eV (6%) either way. Those are all in Si, SiGe, SiC or SiO₂, and no other material's, passivant's or step's energy was checked. r²SCAN's anharmonic X–H stretches were on average 2.6% from 12 measured ones, some of them on free surfaces. That failed our check, as it did no better between like cases than predicting no change. Against 10 measured levels of dangling bonds at Si and SiC under SiO₂, HSE06 was 0.58 eV off on average (28% of the gap). That failed our check, as it did no better between like cases than predicting no change. On Si its +1/0 levels were on average 0.31 eV too low (28%), and its 0/−1 levels 0.13 eV too high (12%). Against 46 measured levels of main-group defects in bulk crystals, placed in the middle of such stacks' channels, HSE06 gave a value for 43, and was 0.13 eV off on average (7% of the gap). That missed our marks, but beat predicting no change between like cases. Against 24 measured levels of transition metals placed likewise, HSE06 was 0.18 eV off on average (13% of the gap). That passed our check. Against 9 measured levels in insulators, which are less surely assigned, HSE06 gave a value for 7, and was 0.54 eV off on average (8% of the insulator's calculated gap), mostly too low. That missed our marks, but beat predicting no change between like cases. Against 36 measured valence offsets at insulators, HSE06 was 0.73 eV off on average (36% of their size), mostly too low. That missed our marks, but beat predicting no change between like cases. HSE06's isotropic hyperfine couplings were a median of 22% from 9 measured ones. That missed our marks, but beat predicting no change between like cases."}], "members": [{"member": "0%: a vacancy of O, with orthorhombic HfO₂", "note": "In HSE06's charge +5, +4 and +3 the passivated vacancy has moved or spread, by the test that the bare one has. Such a charge's energies and levels include that rearrangement. With the passivant: In r²SCAN charge +4 lies 1.06 eV lower, by its relaxation alone, once the defect has moved to a site nearby, which isn't counted here. With the passivant: In HSE06 these atoms have left their sites in the clean stack, by up to 2.3 Å: in charge +5 and +3, N262, O135 and O205; in charge +4, O135 and O205. The energies and levels of such a charge include that rearrangement. ", "HSE06": 2.27, "HISS": 2.75, "TASK": 1.52, "r²SCAN": 1.38}, {"member": "50%: a vacancy of O, with orthorhombic Hf₀.₅Zr₀.₅O₂", "note": "In HSE06 these two charges are never the lowest together. In HSE06's charge +5, +4 and +3 the passivated vacancy has moved or spread, by the test that the bare one has. Such a charge's energies and levels include that rearrangement. With the passivant: In HSE06 these atoms have left their sites in the clean stack, by up to 2.5 Å: in charge +5 and +4, N262, O135, O205 and O244; in charge +3, N262, O135 and O205; in charge +2 and +1, O244. The energies and levels of such a charge include that rearrangement. ", "HSE06": 2.54, "HISS": 3.0, "TASK": 1.77, "r²SCAN": 1.6}], "agreement": {"margin": 0.05, "HISS against HSE06": {"on_each_member's_sign": {"agree": 2, "disagree": 0}, "on_each_pair's_order": {"agree": 1, "disagree": 0}, "mean_difference": 0.47, "mean_absolute_difference_as_percent_of_the_mean_size": 19.5, "mean_absolute_difference_in_changes_between_members_as_percent_of_their_mean_size": 7.4}, "TASK against HSE06": {"on_each_member's_sign": {"agree": 2, "disagree": 0}, "on_each_pair's_order": {"agree": 1, "disagree": 0}, "mean_difference": -0.76, "mean_absolute_difference_as_percent_of_the_mean_size": 31.6, "mean_absolute_difference_in_changes_between_members_as_percent_of_their_mean_size": 7.4}, "r²SCAN against HSE06": {"on_each_member's_sign": {"agree": 2, "disagree": 0}, "on_each_pair's_order": {"agree": 1, "disagree": 0}, "mean_difference": -0.915, "mean_absolute_difference_as_percent_of_the_mean_size": 38.0, "mean_absolute_difference_in_changes_between_members_as_percent_of_their_mean_size": 18.5}}}, {"quantity": "the level +2/+1 with the passivant, in eV over the valence edge of the material that each member names", "methods_and_checks": [{"for": ["0%: a vacancy of O, with orthorhombic HfO₂"], "about": "Plane-wave PAW DFT, with waves that fade out about a cutoff of 510 eV and end at 561, the one k-point (¼, ¼, ¼) and 0.01 eV of Gaussian smearing. The meta-GGA r²SCAN and the screened hybrid HSE06 each relaxed all the atoms, at a fixed lattice. The learned potential PET-MAD proposed the forms. Each defect is in its lowest held charge, and a group such as OH is whole unless a note says otherwise. A layer's band edges are calculated apart, in the same functional on a k-mesh, and lined up by the potential at its inner atoms. They are the bulk material's, and lack a thin layer's confinement, though a monolayer's are those of the lone sheet. A crystal's have r²SCAN's shift from spin–orbit coupling, which nothing else has, and a glass's lie in the tails of its bands. Against 10 measured activation energies of H₂'s reaction with dangling bonds and of the H's loss, with zero-point terms, HSE06 was 0.35 eV off on average (16% of their size). That missed our marks, but beat predicting no change between like cases. The others' mean misses were: HISS 0.36 eV (17%), r²SCAN 0.39 eV (18%). At the Si and Ge of a channel, its barriers counted from H₂ in the gas were on average 0.33 eV too low (21%), and its energies to free an H atom 0.48 eV too high (18%). Some of the measured barriers count from H₂ dissolved in the oxide, which could move that first error by 0.1 eV (6%) either way. Those are all in Si, SiGe, SiC or SiO₂, and no other material's, passivant's or step's energy was checked. r²SCAN's anharmonic X–H stretches were on average 2.6% from 12 measured ones, some of them on free surfaces. That failed our check, as it did no better between like cases than predicting no change. Against 10 measured levels of dangling bonds at Si and SiC under SiO₂, HSE06 was 0.58 eV off on average (28% of the gap). That failed our check, as it did no better between like cases than predicting no change. On Si its +1/0 levels were on average 0.31 eV too low (28%), and its 0/−1 levels 0.13 eV too high (12%). Against 46 measured levels of main-group defects in bulk crystals, placed in the middle of such stacks' channels, HSE06 gave a value for 43, and was 0.13 eV off on average (7% of the gap). That missed our marks, but beat predicting no change between like cases. Against 24 measured levels of transition metals placed likewise, HSE06 was 0.18 eV off on average (13% of the gap). That passed our check. Against 9 measured levels in insulators, which are less surely assigned, HSE06 gave a value for 7, and was 0.54 eV off on average (8% of the insulator's calculated gap), mostly too low. That missed our marks, but beat predicting no change between like cases. Against 36 measured valence offsets at insulators, HSE06 was 0.73 eV off on average (36% of their size), mostly too low. That missed our marks, but beat predicting no change between like cases. HSE06's isotropic hyperfine couplings were a median of 22% from 9 measured ones. That missed our marks, but beat predicting no change between like cases. For orthorhombic HfO₂(100) on amorphous SiO₂, the HSE06 barrier for holes from orthorhombic HfO₂ into amorphous SiO₂, as a mean over its interfaces, is 0.52 eV (52%) under the median of 2 laboratories' measurements."}, {"for": ["50%: a vacancy of O, with orthorhombic Hf₀.₅Zr₀.₅O₂"], "about": "Plane-wave PAW DFT, with waves that fade out about a cutoff of 510 eV and end at 561, the one k-point (¼, ¼, ¼) and 0.01 eV of Gaussian smearing. The meta-GGA r²SCAN and the screened hybrid HSE06 each relaxed all the atoms, at a fixed lattice. The learned potential PET-MAD proposed the forms. Each defect is in its lowest held charge, and a group such as OH is whole unless a note says otherwise. A layer's band edges are calculated apart, in the same functional on a k-mesh, and lined up by the potential at its inner atoms. They are the bulk material's, and lack a thin layer's confinement, though a monolayer's are those of the lone sheet. A crystal's have r²SCAN's shift from spin–orbit coupling, which nothing else has, and a glass's lie in the tails of its bands. Against 10 measured activation energies of H₂'s reaction with dangling bonds and of the H's loss, with zero-point terms, HSE06 was 0.35 eV off on average (16% of their size). That missed our marks, but beat predicting no change between like cases. The others' mean misses were: HISS 0.36 eV (17%), r²SCAN 0.39 eV (18%). At the Si and Ge of a channel, its barriers counted from H₂ in the gas were on average 0.33 eV too low (21%), and its energies to free an H atom 0.48 eV too high (18%). Some of the measured barriers count from H₂ dissolved in the oxide, which could move that first error by 0.1 eV (6%) either way. Those are all in Si, SiGe, SiC or SiO₂, and no other material's, passivant's or step's energy was checked. r²SCAN's anharmonic X–H stretches were on average 2.6% from 12 measured ones, some of them on free surfaces. That failed our check, as it did no better between like cases than predicting no change. Against 10 measured levels of dangling bonds at Si and SiC under SiO₂, HSE06 was 0.58 eV off on average (28% of the gap). That failed our check, as it did no better between like cases than predicting no change. On Si its +1/0 levels were on average 0.31 eV too low (28%), and its 0/−1 levels 0.13 eV too high (12%). Against 46 measured levels of main-group defects in bulk crystals, placed in the middle of such stacks' channels, HSE06 gave a value for 43, and was 0.13 eV off on average (7% of the gap). That missed our marks, but beat predicting no change between like cases. Against 24 measured levels of transition metals placed likewise, HSE06 was 0.18 eV off on average (13% of the gap). That passed our check. Against 9 measured levels in insulators, which are less surely assigned, HSE06 gave a value for 7, and was 0.54 eV off on average (8% of the insulator's calculated gap), mostly too low. That missed our marks, but beat predicting no change between like cases. Against 36 measured valence offsets at insulators, HSE06 was 0.73 eV off on average (36% of their size), mostly too low. That missed our marks, but beat predicting no change between like cases. HSE06's isotropic hyperfine couplings were a median of 22% from 9 measured ones. That missed our marks, but beat predicting no change between like cases."}], "members": [{"member": "0%: a vacancy of O, with orthorhombic HfO₂", "note": "In HSE06's charge +5, +4 and +3 the passivated vacancy has moved or spread, by the test that the bare one has. Such a charge's energies and levels include that rearrangement. With the passivant: In r²SCAN charge +4 lies 1.06 eV lower, by its relaxation alone, once the defect has moved to a site nearby, which isn't counted here. With the passivant: In HSE06 these atoms have left their sites in the clean stack, by up to 2.3 Å: in charge +5 and +3, N262, O135 and O205; in charge +4, O135 and O205. The energies and levels of such a charge include that rearrangement. ", "HSE06": 2.39, "HISS": 3.03, "TASK": 1.75, "r²SCAN": 1.58}, {"member": "50%: a vacancy of O, with orthorhombic Hf₀.₅Zr₀.₅O₂", "note": "In HSE06 these two charges are never the lowest together. In HSE06's charge +5, +4 and +3 the passivated vacancy has moved or spread, by the test that the bare one has. Such a charge's energies and levels include that rearrangement. With the passivant: In HSE06 these atoms have left their sites in the clean stack, by up to 2.5 Å: in charge +5 and +4, N262, O135, O205 and O244; in charge +3, N262, O135 and O205; in charge +2 and +1, O244. The energies and levels of such a charge include that rearrangement. ", "HSE06": 2.37, "HISS": 3.0, "TASK": 1.71, "r²SCAN": 1.58}], "agreement": {"margin": 0.05, "HISS against HSE06": {"on_each_member's_sign": {"agree": 2, "disagree": 0}, "on_each_pair's_order": {"agree": 0, "disagree": 0, "too_close_to_tell": 1}, "mean_difference": 0.635, "mean_absolute_difference_as_percent_of_the_mean_size": 26.7, "mean_absolute_difference_in_changes_between_members_as_percent_of_their_mean_size": null}, "TASK against HSE06": {"on_each_member's_sign": {"agree": 2, "disagree": 0}, "on_each_pair's_order": {"agree": 0, "disagree": 0, "too_close_to_tell": 1}, "mean_difference": -0.65, "mean_absolute_difference_as_percent_of_the_mean_size": 27.3, "mean_absolute_difference_in_changes_between_members_as_percent_of_their_mean_size": null}, "r²SCAN against HSE06": {"on_each_member's_sign": {"agree": 2, "disagree": 0}, "on_each_pair's_order": {"agree": 0, "disagree": 0, "too_close_to_tell": 1}, "mean_difference": -0.8, "mean_absolute_difference_as_percent_of_the_mean_size": 33.6, "mean_absolute_difference_in_changes_between_members_as_percent_of_their_mean_size": null}}}, {"quantity": "the level +1/0 with the passivant, in eV over the valence edge of the material that each member names", "methods_and_checks": [{"for": ["0%: a vacancy of O, with orthorhombic HfO₂"], "about": "Plane-wave PAW DFT, with waves that fade out about a cutoff of 510 eV and end at 561, the one k-point (¼, ¼, ¼) and 0.01 eV of Gaussian smearing. The meta-GGA r²SCAN and the screened hybrid HSE06 each relaxed all the atoms, at a fixed lattice. The learned potential PET-MAD proposed the forms. Each defect is in its lowest held charge, and a group such as OH is whole unless a note says otherwise. A layer's band edges are calculated apart, in the same functional on a k-mesh, and lined up by the potential at its inner atoms. They are the bulk material's, and lack a thin layer's confinement, though a monolayer's are those of the lone sheet. A crystal's have r²SCAN's shift from spin–orbit coupling, which nothing else has, and a glass's lie in the tails of its bands. Against 10 measured activation energies of H₂'s reaction with dangling bonds and of the H's loss, with zero-point terms, HSE06 was 0.35 eV off on average (16% of their size). That missed our marks, but beat predicting no change between like cases. The others' mean misses were: HISS 0.36 eV (17%), r²SCAN 0.39 eV (18%). At the Si and Ge of a channel, its barriers counted from H₂ in the gas were on average 0.33 eV too low (21%), and its energies to free an H atom 0.48 eV too high (18%). Some of the measured barriers count from H₂ dissolved in the oxide, which could move that first error by 0.1 eV (6%) either way. Those are all in Si, SiGe, SiC or SiO₂, and no other material's, passivant's or step's energy was checked. r²SCAN's anharmonic X–H stretches were on average 2.6% from 12 measured ones, some of them on free surfaces. That failed our check, as it did no better between like cases than predicting no change. Against 10 measured levels of dangling bonds at Si and SiC under SiO₂, HSE06 was 0.58 eV off on average (28% of the gap). That failed our check, as it did no better between like cases than predicting no change. On Si its +1/0 levels were on average 0.31 eV too low (28%), and its 0/−1 levels 0.13 eV too high (12%). Against 46 measured levels of main-group defects in bulk crystals, placed in the middle of such stacks' channels, HSE06 gave a value for 43, and was 0.13 eV off on average (7% of the gap). That missed our marks, but beat predicting no change between like cases. Against 24 measured levels of transition metals placed likewise, HSE06 was 0.18 eV off on average (13% of the gap). That passed our check. Against 9 measured levels in insulators, which are less surely assigned, HSE06 gave a value for 7, and was 0.54 eV off on average (8% of the insulator's calculated gap), mostly too low. That missed our marks, but beat predicting no change between like cases. Against 36 measured valence offsets at insulators, HSE06 was 0.73 eV off on average (36% of their size), mostly too low. That missed our marks, but beat predicting no change between like cases. HSE06's isotropic hyperfine couplings were a median of 22% from 9 measured ones. That missed our marks, but beat predicting no change between like cases. For orthorhombic HfO₂(100) on amorphous SiO₂, the HSE06 barrier for holes from orthorhombic HfO₂ into amorphous SiO₂, as a mean over its interfaces, is 0.52 eV (52%) under the median of 2 laboratories' measurements."}, {"for": ["50%: a vacancy of O, with orthorhombic Hf₀.₅Zr₀.₅O₂"], "about": "Plane-wave PAW DFT, with waves that fade out about a cutoff of 510 eV and end at 561, the one k-point (¼, ¼, ¼) and 0.01 eV of Gaussian smearing. The meta-GGA r²SCAN and the screened hybrid HSE06 each relaxed all the atoms, at a fixed lattice. The learned potential PET-MAD proposed the forms. Each defect is in its lowest held charge, and a group such as OH is whole unless a note says otherwise. A layer's band edges are calculated apart, in the same functional on a k-mesh, and lined up by the potential at its inner atoms. They are the bulk material's, and lack a thin layer's confinement, though a monolayer's are those of the lone sheet. A crystal's have r²SCAN's shift from spin–orbit coupling, which nothing else has, and a glass's lie in the tails of its bands. Against 10 measured activation energies of H₂'s reaction with dangling bonds and of the H's loss, with zero-point terms, HSE06 was 0.35 eV off on average (16% of their size). That missed our marks, but beat predicting no change between like cases. The others' mean misses were: HISS 0.36 eV (17%), r²SCAN 0.39 eV (18%). At the Si and Ge of a channel, its barriers counted from H₂ in the gas were on average 0.33 eV too low (21%), and its energies to free an H atom 0.48 eV too high (18%). Some of the measured barriers count from H₂ dissolved in the oxide, which could move that first error by 0.1 eV (6%) either way. Those are all in Si, SiGe, SiC or SiO₂, and no other material's, passivant's or step's energy was checked. r²SCAN's anharmonic X–H stretches were on average 2.6% from 12 measured ones, some of them on free surfaces. That failed our check, as it did no better between like cases than predicting no change. Against 10 measured levels of dangling bonds at Si and SiC under SiO₂, HSE06 was 0.58 eV off on average (28% of the gap). That failed our check, as it did no better between like cases than predicting no change. On Si its +1/0 levels were on average 0.31 eV too low (28%), and its 0/−1 levels 0.13 eV too high (12%). Against 46 measured levels of main-group defects in bulk crystals, placed in the middle of such stacks' channels, HSE06 gave a value for 43, and was 0.13 eV off on average (7% of the gap). That missed our marks, but beat predicting no change between like cases. Against 24 measured levels of transition metals placed likewise, HSE06 was 0.18 eV off on average (13% of the gap). That passed our check. Against 9 measured levels in insulators, which are less surely assigned, HSE06 gave a value for 7, and was 0.54 eV off on average (8% of the insulator's calculated gap), mostly too low. That missed our marks, but beat predicting no change between like cases. Against 36 measured valence offsets at insulators, HSE06 was 0.73 eV off on average (36% of their size), mostly too low. That missed our marks, but beat predicting no change between like cases. HSE06's isotropic hyperfine couplings were a median of 22% from 9 measured ones. That missed our marks, but beat predicting no change between like cases."}], "members": [{"member": "0%: a vacancy of O, with orthorhombic HfO₂", "note": "In HSE06's charge +5, +4 and +3 the passivated vacancy has moved or spread, by the test that the bare one has. Such a charge's energies and levels include that rearrangement. With the passivant: In r²SCAN charge +4 lies 1.06 eV lower, by its relaxation alone, once the defect has moved to a site nearby, which isn't counted here. With the passivant: In HSE06 these atoms have left their sites in the clean stack, by up to 2.3 Å: in charge +5 and +3, N262, O135 and O205; in charge +4, O135 and O205. The energies and levels of such a charge include that rearrangement. ", "HSE06": 2.85, "HISS": 3.39, "TASK": 1.74, "r²SCAN": 1.87}, {"member": "50%: a vacancy of O, with orthorhombic Hf₀.₅Zr₀.₅O₂", "note": "In HSE06 these two charges are never the lowest together. In HSE06's charge +5, +4 and +3 the passivated vacancy has moved or spread, by the test that the bare one has. Such a charge's energies and levels include that rearrangement. With the passivant: In HSE06 these atoms have left their sites in the clean stack, by up to 2.5 Å: in charge +5 and +4, N262, O135, O205 and O244; in charge +3, N262, O135 and O205; in charge +2 and +1, O244. The energies and levels of such a charge include that rearrangement. ", "HSE06": 2.91, "HISS": 3.47, "TASK": 1.8, "r²SCAN": 1.96}], "agreement": {"margin": 0.05, "HISS against HSE06": {"on_each_member's_sign": {"agree": 2, "disagree": 0}, "on_each_pair's_order": {"agree": 1, "disagree": 0}, "mean_difference": 0.55, "mean_absolute_difference_as_percent_of_the_mean_size": 19.1, "mean_absolute_difference_in_changes_between_members_as_percent_of_their_mean_size": 33.3}, "TASK against HSE06": {"on_each_member's_sign": {"agree": 2, "disagree": 0}, "on_each_pair's_order": {"agree": 1, "disagree": 0}, "mean_difference": -1.11, "mean_absolute_difference_as_percent_of_the_mean_size": 38.5, "mean_absolute_difference_in_changes_between_members_as_percent_of_their_mean_size": 0.0}, "r²SCAN against HSE06": {"on_each_member's_sign": {"agree": 2, "disagree": 0}, "on_each_pair's_order": {"agree": 1, "disagree": 0}, "mean_difference": -0.965, "mean_absolute_difference_as_percent_of_the_mean_size": 33.5, "mean_absolute_difference_in_changes_between_members_as_percent_of_their_mean_size": 50.0}}}, {"quantity": "the level 0/−1 with the passivant, in eV over the valence edge of the material that each member names", "methods_and_checks": [{"for": ["0%: a vacancy of O, with orthorhombic HfO₂"], "about": "Plane-wave PAW DFT, with waves that fade out about a cutoff of 510 eV and end at 561, the one k-point (¼, ¼, ¼) and 0.01 eV of Gaussian smearing. The meta-GGA r²SCAN and the screened hybrid HSE06 each relaxed all the atoms, at a fixed lattice. The learned potential PET-MAD proposed the forms. Each defect is in its lowest held charge, and a group such as OH is whole unless a note says otherwise. A layer's band edges are calculated apart, in the same functional on a k-mesh, and lined up by the potential at its inner atoms. They are the bulk material's, and lack a thin layer's confinement, though a monolayer's are those of the lone sheet. A crystal's have r²SCAN's shift from spin–orbit coupling, which nothing else has, and a glass's lie in the tails of its bands. Against 10 measured activation energies of H₂'s reaction with dangling bonds and of the H's loss, with zero-point terms, HSE06 was 0.35 eV off on average (16% of their size). That missed our marks, but beat predicting no change between like cases. The others' mean misses were: HISS 0.36 eV (17%), r²SCAN 0.39 eV (18%). At the Si and Ge of a channel, its barriers counted from H₂ in the gas were on average 0.33 eV too low (21%), and its energies to free an H atom 0.48 eV too high (18%). Some of the measured barriers count from H₂ dissolved in the oxide, which could move that first error by 0.1 eV (6%) either way. Those are all in Si, SiGe, SiC or SiO₂, and no other material's, passivant's or step's energy was checked. r²SCAN's anharmonic X–H stretches were on average 2.6% from 12 measured ones, some of them on free surfaces. That failed our check, as it did no better between like cases than predicting no change. Against 10 measured levels of dangling bonds at Si and SiC under SiO₂, HSE06 was 0.58 eV off on average (28% of the gap). That failed our check, as it did no better between like cases than predicting no change. On Si its +1/0 levels were on average 0.31 eV too low (28%), and its 0/−1 levels 0.13 eV too high (12%). Against 46 measured levels of main-group defects in bulk crystals, placed in the middle of such stacks' channels, HSE06 gave a value for 43, and was 0.13 eV off on average (7% of the gap). That missed our marks, but beat predicting no change between like cases. Against 24 measured levels of transition metals placed likewise, HSE06 was 0.18 eV off on average (13% of the gap). That passed our check. Against 9 measured levels in insulators, which are less surely assigned, HSE06 gave a value for 7, and was 0.54 eV off on average (8% of the insulator's calculated gap), mostly too low. That missed our marks, but beat predicting no change between like cases. Against 36 measured valence offsets at insulators, HSE06 was 0.73 eV off on average (36% of their size), mostly too low. That missed our marks, but beat predicting no change between like cases. HSE06's isotropic hyperfine couplings were a median of 22% from 9 measured ones. That missed our marks, but beat predicting no change between like cases. For orthorhombic HfO₂(100) on amorphous SiO₂, the HSE06 barrier for holes from orthorhombic HfO₂ into amorphous SiO₂, as a mean over its interfaces, is 0.52 eV (52%) under the median of 2 laboratories' measurements."}, {"for": ["50%: a vacancy of O, with orthorhombic Hf₀.₅Zr₀.₅O₂"], "about": "Plane-wave PAW DFT, with waves that fade out about a cutoff of 510 eV and end at 561, the one k-point (¼, ¼, ¼) and 0.01 eV of Gaussian smearing. The meta-GGA r²SCAN and the screened hybrid HSE06 each relaxed all the atoms, at a fixed lattice. The learned potential PET-MAD proposed the forms. Each defect is in its lowest held charge, and a group such as OH is whole unless a note says otherwise. A layer's band edges are calculated apart, in the same functional on a k-mesh, and lined up by the potential at its inner atoms. They are the bulk material's, and lack a thin layer's confinement, though a monolayer's are those of the lone sheet. A crystal's have r²SCAN's shift from spin–orbit coupling, which nothing else has, and a glass's lie in the tails of its bands. Against 10 measured activation energies of H₂'s reaction with dangling bonds and of the H's loss, with zero-point terms, HSE06 was 0.35 eV off on average (16% of their size). That missed our marks, but beat predicting no change between like cases. The others' mean misses were: HISS 0.36 eV (17%), r²SCAN 0.39 eV (18%). At the Si and Ge of a channel, its barriers counted from H₂ in the gas were on average 0.33 eV too low (21%), and its energies to free an H atom 0.48 eV too high (18%). Some of the measured barriers count from H₂ dissolved in the oxide, which could move that first error by 0.1 eV (6%) either way. Those are all in Si, SiGe, SiC or SiO₂, and no other material's, passivant's or step's energy was checked. r²SCAN's anharmonic X–H stretches were on average 2.6% from 12 measured ones, some of them on free surfaces. That failed our check, as it did no better between like cases than predicting no change. Against 10 measured levels of dangling bonds at Si and SiC under SiO₂, HSE06 was 0.58 eV off on average (28% of the gap). That failed our check, as it did no better between like cases than predicting no change. On Si its +1/0 levels were on average 0.31 eV too low (28%), and its 0/−1 levels 0.13 eV too high (12%). Against 46 measured levels of main-group defects in bulk crystals, placed in the middle of such stacks' channels, HSE06 gave a value for 43, and was 0.13 eV off on average (7% of the gap). That missed our marks, but beat predicting no change between like cases. Against 24 measured levels of transition metals placed likewise, HSE06 was 0.18 eV off on average (13% of the gap). That passed our check. Against 9 measured levels in insulators, which are less surely assigned, HSE06 gave a value for 7, and was 0.54 eV off on average (8% of the insulator's calculated gap), mostly too low. That missed our marks, but beat predicting no change between like cases. Against 36 measured valence offsets at insulators, HSE06 was 0.73 eV off on average (36% of their size), mostly too low. That missed our marks, but beat predicting no change between like cases. HSE06's isotropic hyperfine couplings were a median of 22% from 9 measured ones. That missed our marks, but beat predicting no change between like cases."}], "members": [{"member": "0%: a vacancy of O, with orthorhombic HfO₂", "note": "In HSE06's charge +5, +4 and +3 the passivated vacancy has moved or spread, by the test that the bare one has. Such a charge's energies and levels include that rearrangement. With the passivant: In r²SCAN charge +4 lies 1.06 eV lower, by its relaxation alone, once the defect has moved to a site nearby, which isn't counted here. With the passivant: In HSE06 these atoms have left their sites in the clean stack, by up to 2.3 Å: in charge +5 and +3, N262, O135 and O205; in charge +4, O135 and O205. The energies and levels of such a charge include that rearrangement. ", "HSE06": 2.94, "HISS": 3.73, "TASK": 2.22, "r²SCAN": 2.18}, {"member": "50%: a vacancy of O, with orthorhombic Hf₀.₅Zr₀.₅O₂", "note": "In HSE06 these two charges are never the lowest together. In HSE06's charge +5, +4 and +3 the passivated vacancy has moved or spread, by the test that the bare one has. Such a charge's energies and levels include that rearrangement. With the passivant: In HSE06 these atoms have left their sites in the clean stack, by up to 2.5 Å: in charge +5 and +4, N262, O135, O205 and O244; in charge +3, N262, O135 and O205; in charge +2 and +1, O244. The energies and levels of such a charge include that rearrangement. ", "HSE06": 2.82, "HISS": 3.62, "TASK": 2.07, "r²SCAN": 2.08}], "agreement": {"margin": 0.05, "HISS against HSE06": {"on_each_member's_sign": {"agree": 2, "disagree": 0}, "on_each_pair's_order": {"agree": 1, "disagree": 0}, "mean_difference": 0.795, "mean_absolute_difference_as_percent_of_the_mean_size": 27.6, "mean_absolute_difference_in_changes_between_members_as_percent_of_their_mean_size": 8.3}, "TASK against HSE06": {"on_each_member's_sign": {"agree": 2, "disagree": 0}, "on_each_pair's_order": {"agree": 1, "disagree": 0}, "mean_difference": -0.735, "mean_absolute_difference_as_percent_of_the_mean_size": 25.5, "mean_absolute_difference_in_changes_between_members_as_percent_of_their_mean_size": 25.0}, "r²SCAN against HSE06": {"on_each_member's_sign": {"agree": 2, "disagree": 0}, "on_each_pair's_order": {"agree": 1, "disagree": 0}, "mean_difference": -0.75, "mean_absolute_difference_as_percent_of_the_mean_size": 26.0, "mean_absolute_difference_in_changes_between_members_as_percent_of_their_mean_size": 16.7}}}]}